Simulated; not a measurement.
{"formula": "La2RuRh3As4", "space_group": "P-4m2", "property": "Bader charges", "method": {"name": "r²SCAN, with Bader's analysis of the density", "program": "our DFT code", "known_error": "In our tests on over 100 crystals, our DFT code's and VASP's mean charges of an element differed by 0.01 e in the median, and by about 0.3 e at most, in perchlorates, where our DFT code's match a calculation with all the electrons."}, "notes": ["Sites are numbered by element in the order of the structure's list, and are given only where an element's atoms differ by 0.05 e or more.", "A Bader charge is not an oxidation state: in a salt it's usually smaller, and in an alloy it also counts how the atoms share the space.", "Our own script averages the atoms' charges, and gives any maximum of the density on a bond between two like atoms of a non-metal or metalloid to those atoms.", "Electrons between the atoms, as in an electride, count as an atom's unless the density has a maximum there."], "values": {"mean_charges_e": {"La": 1.58, "Ru": -0.27, "Rh": -0.54, "As": -0.32}, "charges_of_unlike_sites_e": {"Rh1": -0.43, "Rh2": -0.59, "As1": -0.24, "As2": -0.23, "As3": -0.41}, "mean_basin_volumes_Å3": {"La": 20.6, "Ru": 18.6, "Rh": 18.3, "As": 17.6}}, "structure": {"cell": {"a": 4.32, "c": 9.921}, "sites": [["La", "2g", 0, 0.5, 0.258], ["Ru", "1a", 0, 0, 0], ["Rh", "1b", 0.5, 0.5, 0], ["Rh", "2g", 0, 0.5, 0.6175], ["As", "1c", 0.5, 0.5, 0.5], ["As", "1d", 0, 0, 0.5], ["As", "2g", 0, 0.5, 0.8681]], "relaxed_in": "r²SCAN", "starting_structure": "a calculated one from the Alexandria database"}, "ground_state": {"method": "r²SCAN", "program": "our DFT code", "energy_above_hull_meV_per_atom": 0, "magnetic_order": "none"}, "run_times": {"this_property": ["Our DFT code, r²SCAN single point with Bader charges (10 atoms, 486 k-points): 56 s on 4 vCPUs (AMD EPYC)."]}}